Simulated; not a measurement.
{"formula": "Nb4VO12", "space_group": "P1", "property": "magnetic ordering temperature, exchange couplings and magnons", "method": {"name": "r²SCAN+U (U = 1 eV on V) fit to collinear orders' energies, with a classical Monte Carlo", "program": "The DFT code and UppASD 6.0.2", "known_error": "On oxides and fluorides with a U it was mostly too low, and came within a quarter of the measured ordering temperature for 7 of 9 in our first test but only 1 of 11 in a second, where it gave 0.1 to 2 times the measured one, and it was far too high for a ferromagnetic iodide."}, "notes": ["These values belong to the calculated collinear order, which may well not be the real one, and another order would have others.", "The couplings are from the energies of collinear orders, with the relaxed crystal held. 14 runs were made, in cells of up to 34 atoms. The k-meshes have 24 to 27 points.", "The Curie–Weiss temperature is much rougher than an ordering temperature, and can have the wrong sign where couplings compete.", "A coupling's neighbours are the number of such pairs that an atom of its first site has, on average.", "With the same couplings, quantum spins S would have mean-field and Curie–Weiss temperatures (S + 1)/S times as large as these classical ones.", "With a U the couplings and magnons may still be too strong. Classical spins order too low, which can hide that in the temperature.", "The remaining notes are on the crystal's structure and ground state.", "r²SCAN+U can choose the wrong magnetic order, or give one to a crystal that really has none.", "A U can give moments to a compound with one d electron that really has none, as it does the metal SrVO₃, and VO₂, whose ions really pair."], "caution": "The crystal's structure or ground state is in some doubt; see the notes after the results.", "structure": {"cell": {"a": 5.077, "b": 5.553, "c": 7.65, "alpha": 84.78, "beta": 89.57, "gamma": 89.77}, "sites": [["Nb", "1a", 0, 0, 0], ["Nb", "1a", 0.028, 0.0196, 0.4678], ["Nb", "1a", 0.4911, 0.4861, -0.0023], ["Nb", "1a", 0.527, 0.4878, 0.4774], ["V", "1a", 0.5348, 0.8896, 0.6993], ["O", "1a", 0.1334, 0.0172, 0.2374], ["O", "1a", 0.1991, 0.3319, 0.9364], ["O", "1a", 0.2555, 0.7513, 0.5562], ["O", "1a", 0.3252, 0.8538, 0.9037], ["O", "1a", 0.3516, 0.195, 0.5736], ["O", "1a", 0.4024, 0.5247, 0.2507], ["O", "1a", 0.6138, 0.5598, 0.7466], ["O", "1a", 0.7076, 0.2201, 0.0409], ["O", "1a", 0.7236, 0.8268, 0.4611], ["O", "1a", 0.8135, 0.7271, 0.0452], ["O", "1a", 0.8426, 0.0222, 0.7366], ["O", "1a", 0.8496, 0.338, 0.4424]], "relaxed_in": "r²SCAN+U (U = 1 eV on V)", "starting_structure": "a calculated one from the Materials Project"}, "values": {"curie_temperature_K": 1.0, "mean_field_temperature_K": 1.8, "curie_weiss_temperature_K": 1.8, "model_keeps_the_order": true, "magnon_bandwidth_meV": 2.0, "spin_wave_stiffness_meV_Å2": 3.6, "exchange_stiffness_pJ_per_m": 0.01, "mean_spins_with_what_they_induce_μB": {"V": 1.0}, "chief_couplings": [{"pair": "V–V", "distance_Å": 5.08, "neighbours": 2, "J_meV": 0.16}, {"pair": "V–V", "distance_Å": 5.55, "neighbours": 2, "J_meV": 0.08}, {"pair": "V–V", "distance_Å": 7.51, "neighbours": 2, "J_meV": -0.03}, {"pair": "V–V", "distance_Å": 7.65, "neighbours": 2, "J_meV": 0.01}, {"pair": "V–V", "distance_Å": 9.03, "neighbours": 2, "J_meV": 0.0}, {"pair": "V–V", "distance_Å": 9.15, "neighbours": 2, "J_meV": 0.01}]}, "ground_state": {"method": "r²SCAN+U", "program": "dft", "energy_above_hull_meV_per_atom": 49, "magnetic_order": "ferromagnetic", "kind_of_order_is_decided_in_this_method": false}, "notes_on_the_results": {"notes": ["They are fitted to E = −Σ J e·e over pairs of unit vectors, so a positive J favours parallel spins. There are 6 couplings, out to 9.1 Å, which take in those of longer bonds. The fit has no separate term for one bond within that reach. The fit misses the energies by 0.00 meV per spin, where those energies span 0.50 meV per spin.", "All of one atom's couplings add up to: V +0.46 meV.", "In the model this order is stable against every small turn, so no spiral, canting or other order lies lower.", "The magnons are from linear spin-wave theory without anisotropy. Their stiffness is the geometric mean of three principal values that run from 2.3 to 7.7 meV Å².", "The remaining notes are on the crystal's structure and ground state.", "The magnetic order is undecided, since the lowest states are too close to rank with confidence.", "The gap depends on the order: in r²SCAN+U and on the same k-points, another state, with opposed spins and no net moment, has a gap that is 0.07 eV wider."]}, "run_times": {"this_property": ["r²SCAN+U single point, 14 runs (34 atoms, spin-polarised): from 27 s to 54 s (both of those: 24 k-points) on 16 vCPUs (AMD EPYC), summing to 8.8 min.", "UppASD, classical Heisenberg Monte Carlo temperature scan with the model's ground state and spin waves (1 spin and 6 couplings per cell, supercells of some thousands of spins): 26 s on 16 vCPUs (AMD EPYC).", "Together these used 2.5 vCPU-hours."]}}